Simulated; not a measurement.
{"material": "amorphous SiO₂/largely crystalline HfO₂ with an oxide layer of Be, at 10.9×10¹⁴ cations/cm²", "family": "thinner and thicker dipole layers between amorphous silica and largely crystalline hafnia", "design": {"dopant": "Be", "codopant": null, "share": 50, "cations": 12}, "added_cations_1e14_per_cm2": {"Be": 10.88}, "method": "Learned potentials made this structure. NEP89 quenched the two films, and PET-MAD relaxed them, and then, with every mass set to 25 u, melted the middle of the stack at 5000 K, held it at 3200 K for 4.5 ps, cooled it to 1400 K in 9 ps and then to 100 K, and relaxed it. r²SCAN at 500 eV (PAW, Γ point, dipole correction) then relaxed it for up to 12 steps, towards 0.12 eV/Å. Atoms tagged 0 stayed where the potentials put them, and those tagged 2 moved as one body. The undoped stacks' and crystalline oxides' values were calculated beforehand in the DFT code, with the same PAW files. A threshold shift is the vacuum step of a blank, which is the same stack with a layer of HfO₂, less this stack's. The blank's layer has as many cations as this one. What HSE06 adds to the blank is taken from a blank with eight. No cell was tested for whether bonds still join the silica to the hafnia.", "check_against_measurements": "At this dose the method failed its check. With La, Al and Y, mean shifts from the blank were 0.37 V off, where predicting no shift gives 0.29, though the three came out in the measured order. From the stack with no layer, which wasn't the check's zero, they were 0.20 V off. The measured values were interpolated or scaled from other doses, and the other elements and quantities are unchecked at this one. No measured shift was compared for Be.", "limits": "There is no silicon channel, gate metal or fixed charge, and the layer was put at the interface by hand. The potentials have no explicit long-range electrostatics. PET-MAD's energies favour large dipoles more than r²SCAN's do, so it probably exaggerates differences between layers. The slab's free faces can set its gap. The melt's height is fixed by an assumed volume for each oxide, which the added thickness mostly repeats.", "note": "This is one small glass. Its step scatters from glass to glass by 0.6 to 1.2 V, depending on the layer, so only the mean of many is a prediction. A state's shares are as the DFT code divides it among the atoms, and another division would give other shares.", "zero_of_the_shifts": "The blank only adds HfO₂ to HfO₂, which should shift nothing, yet its vacuum step lies 0.41 ± 0.05 V from that of the stack with no layer, for an unknown cause. So the zero of these shifts is unsure by about that much, and those from the blank were mostly more negative than the measured ones. This layer's mean shift is negative from the blank and positive from the stack with no layer, so the calculation doesn't show which way it moves a threshold.", "threshold_shift_of_all_cells_V": {"mean": -0.054, "standard_error": 0.084, "cells": 128, "mean_from_the_stack_with_no_layer": 0.356}, "r2SCAN": {"vacuum_step_hafnia_less_silica_eV": -2.403, "slab_gap_eV": 3.927, "highest_filled_state_shares": {"O": 0.95, "Si": 0.03, "Hf": 0.0, "Be": 0.02}, "lowest_empty_state_shares": {"O": 0.4, "Si": 0.0, "Hf": 0.6, "Be": 0.0}, "threshold_shift_V": 0.966, "largest_force_left_eV_per_angstrom": 0.089, "dopants": {"Be": {"effective_coordination_number": 3.1, "oxygen_bond_angstrom": 1.563, "share_of_its_oxygens_on_Si": 0.68, "share_of_its_oxygens_on_Hf": 0.32}}, "Si_O_Si_bridges": 39, "oxygens_on_one_Si": 18, "O_O_bonds": 0}, "structure_from_the_learned_potentials": {"cell_angstrom": [10.5, 10.5, 28.0], "elements": "O O O O Si O Si O O O O O Si O O Si Si Si O Si Si O O O Si O Si O O Si O O O Si O O O O O Si Si O O Si O O O O O Si Si O O O O O O Si Si O Si O O O Si Si O O Si O O Si O Hf Hf O O O O O O O O O O O O Hf O O Hf Hf O O O Hf Hf O O Hf O Hf Hf O Hf Hf Hf Hf O O Hf O Hf O O O O O O O O O O Hf O O O O Hf Hf Hf Hf O O O O Hf O Hf O O Hf O O Be Be Be O O O O Be Be Be Be Be O Be Be Be O O O O O O O Be", "tags": "010011110010000101000110111100010010000011101100100010111111000110101101212112222211122112221222111211121121112222121111211121222112122222212111111111111111111111111111", "positions_angstrom": [[7.958, 3.794, 7.65], [6.226, 8.36, 9.94], [5.118, 6.359, 5.35], [9.864, 5.05, 6.099], [2.863, 9.776, 9.534], [0.784, 2.86, 9.825], [5.847, 3.586, 11.229], [5.563, 2.002, 11.226], [9.252, 0.925, 7.801], [0.346, 1.408, 5.668], [6.925, 3.662, 12.642], [6.62, 9.999, 7.664], [1.799, 3.466, 8.612], [5.679, 4.941, 7.439], [5.818, 0.955, 5.491], [1.824, 6.59, 13.555], [1.825, 1.175, 6.346], [6.045, 8.49, 11.525], [1.164, 7.209, 6.557], [4.845, 2.131, 6.042], [5.746, 4.946, 5.806], [6.451, 3.855, 9.754], [7.834, 1.176, 12.334], [1.703, 10.051, 6.351], [0.778, 1.404, 10.561], [2.945, 8.789, 10.791], [9.797, 6.486, 14.849], [4.704, 4.716, 11.586], [5.318, 7.782, 7.679], [0.31, 5.913, 7.131], [3.46, 8.271, 6.005], [1.856, 2.374, 17.139], [8.858, 8.914, 8.83], [5.643, 9.071, 8.613], [0.523, 7.868, 10.121], [2.117, 8.838, 8.43], [7.311, 4.863, 5.341], [4.976, 3.59, 5.29], [1.847, 2.175, 7.634], [2.095, 8.552, 6.832], [9.587, 7.542, 9.438], [9.309, 2.605, 13.942], [7.449, 0.493, 9.87], [9.296, 1.217, 6.172], [7.607, 4.196, 15.245], [3.163, 3.864, 9.377], [4.357, 10.012, 8.931], [9.771, 6.56, 8.156], [7.321, 8.007, 12.404], [6.4, 3.652, 8.123], [5.002, 7.804, 6.079], [8.697, 2.614, 5.596], [8.773, 6.822, 10.612], [8.28, 0.032, 5.622], [10.038, 0.436, 10.162], [3.168, 0.613, 15.437], [2.592, 6.177, 10.675], [8.864, 0.042, 9.125], [6.698, 0.808, 11.289], [1.488, 7.778, 12.525], [6.719, 10.214, 6.026], [3.318, 1.574, 5.768], [5.481, 2.404, 7.552], [1.299, 2.927, 14.376], [0.317, 1.812, 13.775], [8.514, 4.124, 6.153], [2.132, 0.625, 10.031], [6.064, 8.851, 5.402], [6.46, 4.387, 14.114], [10.114, 4.87, 15.053], [1.253, 4.799, 7.863], [1.876, 7.564, 10.94], [6.317, 2.376, 20.887], [9.1, 9.526, 18.508], [7.782, 2.374, 22.279], [5.83, 0.51, 15.403], [4.881, 5.893, 16.928], [1.064, 5.877, 20.89], [1.064, 9.381, 20.886], [1.067, 2.38, 20.896], [9.04, 9.39, 20.689], [3.828, 7.63, 22.646], [7.96, 9.831, 16.783], [9.708, 2.946, 16.759], [1.246, 5.216, 13.066], [6.634, 4.122, 22.709], [3.791, 9.391, 20.69], [1.42, 0.469, 16.508], [4.879, 4.049, 18.828], [3.826, 4.128, 22.656], [5.204, 7.625, 21.18], [7.786, 5.874, 22.278], [7.265, 5.468, 17.676], [1.389, 7.629, 22.699], [9.042, 2.378, 20.697], [5.198, 0.627, 21.179], [5.917, 4.014, 16.901], [5.244, 9.231, 17.235], [4.877, 7.555, 12.149], [10.448, 0.63, 21.181], [4.956, 0.623, 19.04], [6.171, 7.382, 17.4], [3.662, 9.29, 18.546], [6.639, 7.625, 22.705], [3.528, 5.752, 18.52], [6.334, 0.616, 17.462], [7.787, 9.378, 22.276], [3.397, 2.284, 18.572], [10.237, 0.777, 18.965], [2.503, 0.398, 18.445], [2.536, 5.877, 22.276], [6.314, 9.376, 20.89], [2.535, 2.378, 22.284], [9.074, 4.129, 22.653], [4.686, 2.185, 16.953], [1.382, 0.627, 22.708], [2.556, 8.989, 16.532], [2.191, 5.709, 16.967], [2.453, 7.61, 18.714], [9.966, 4.094, 19.055], [9.073, 0.626, 22.654], [10.249, 7.72, 19.034], [7.746, 0.554, 18.923], [8.882, 6.101, 18.656], [6.631, 0.627, 22.705], [0.165, 9.441, 17.167], [3.824, 0.63, 22.652], [1.386, 4.131, 22.71], [10.451, 7.63, 21.177], [8.932, 2.274, 18.561], [1.06, 7.575, 17.235], [10.45, 4.126, 21.185], [4.985, 7.455, 19.039], [9.041, 5.88, 20.693], [9.078, 7.631, 22.646], [3.794, 5.875, 20.693], [2.535, 9.382, 22.274], [3.791, 2.382, 20.698], [5.198, 4.123, 21.184], [10.297, 5.912, 17.332], [6.315, 5.873, 20.894], [0.874, 4.148, 17.4], [4.391, 9.001, 14.417], [7.168, 2.55, 17.551], [8.548, 7.108, 12.035], [8.154, 8.709, 15.766], [7.155, 7.222, 13.814], [5.232, 3.743, 14.926], [6.807, 8.229, 15.098], [2.303, 4.08, 18.913], [3.446, 6.535, 13.745], [4.101, 7.921, 13.443], [5.756, 9.503, 14.954], [3.403, 9.599, 15.384], [9.111, 3.572, 15.346], [4.508, 1.356, 15.589], [7.746, 7.83, 18.578], [0.757, 4.275, 14.085], [8.118, 2.442, 12.988], [3.366, 4.919, 10.44], [9.13, 7.524, 15.904], [0.641, 1.528, 12.195], [8.821, 6.636, 13.547], [5.81, 10.053, 11.829], [6.134, 5.922, 13.656], [0.882, 7.081, 14.887], [0.366, 0.554, 14.791], [4.76, 6.007, 12.678]]}, "structure_after_r2SCAN": {"cell_angstrom": [10.5, 10.5, 28.0], "elements": "O O O O Si O Si O O O O O Si O O Si Si Si O Si Si O O O Si O Si O O Si O O O Si O O O O O Si Si O O Si O O O O O Si Si O O O O O O Si Si O Si O O O Si Si O O Si O O Si O Hf Hf O O O O O O O O O O O O Hf O O Hf Hf O O O Hf Hf O O Hf O Hf Hf O Hf Hf Hf Hf O O Hf O Hf O O O O O O O O O O Hf O O O O Hf Hf Hf Hf O O O O Hf O Hf O O Hf O O Be Be Be O O O O Be Be Be Be Be O Be Be Be O O O O O O O Be", "tags": "010011110010000101000110111100010010000011101100100010111111000110101101212112222211122112221222111211121121112222121111211121222112122222212111111111111111111111111111", "positions_angstrom": [[7.958, 3.794, 7.65], [6.237, 8.304, 9.901], [5.118, 6.359, 5.35], [9.864, 5.05, 6.099], [2.868, 9.771, 9.524], [0.788, 2.858, 9.817], [5.798, 3.448, 11.161], [5.483, 1.876, 11.145], [9.252, 0.925, 7.801], [0.346, 1.408, 5.668], [6.921, 3.499, 12.511], [6.62, 9.999, 7.664], [1.799, 3.466, 8.612], [5.679, 4.941, 7.439], [5.818, 0.955, 5.491], [1.811, 6.371, 13.418], [1.825, 1.175, 6.346], [5.959, 8.368, 11.47], [1.164, 7.209, 6.557], [4.845, 2.131, 6.042], [5.746, 4.946, 5.806], [6.458, 3.793, 9.744], [7.679, 0.963, 12.388], [1.703, 10.051, 6.351], [0.786, 1.389, 10.521], [2.946, 8.777, 10.776], [9.749, 6.29, 14.696], [4.653, 4.568, 11.536], [5.318, 7.782, 7.679], [0.31, 5.913, 7.131], [3.46, 8.271, 6.005], [1.835, 2.037, 17.001], [8.858, 8.914, 8.83], [5.643, 9.071, 8.613], [0.513, 7.863, 10.132], [2.117, 8.838, 8.43], [7.311, 4.863, 5.341], [4.976, 3.59, 5.29], [1.847, 2.175, 7.634], [2.095, 8.552, 6.832], [9.581, 7.543, 9.424], [9.312, 2.429, 13.795], [7.424, 0.436, 9.877], [9.296, 1.217, 6.172], [7.568, 3.956, 15.095], [3.184, 3.824, 9.34], [4.357, 10.012, 8.931], [9.771, 6.56, 8.156], [7.226, 7.902, 12.369], [6.4, 3.652, 8.123], [5.002, 7.804, 6.079], [8.697, 2.614, 5.596], [8.747, 6.802, 10.559], [8.28, 0.032, 5.622], [10.012, 0.454, 10.164], [3.149, 0.338, 15.289], [2.607, 6.15, 10.573], [8.846, 0.037, 9.118], [6.597, 0.67, 11.268], [1.585, 7.666, 12.494], [6.719, 10.214, 6.026], [3.318, 1.574, 5.768], [5.481, 2.404, 7.552], [1.254, 2.838, 14.378], [0.337, 1.681, 13.719], [8.514, 4.124, 6.153], [2.129, 0.615, 9.993], [6.064, 8.851, 5.402], [6.425, 4.179, 13.97], [10.017, 4.682, 14.83], [1.253, 4.799, 7.863], [1.897, 7.532, 10.879], [6.342, 2.057, 20.652], [9.104, 9.216, 18.282], [7.807, 2.054, 22.044], [5.823, 0.238, 15.228], [4.904, 5.59, 16.718], [1.089, 5.557, 20.655], [1.089, 9.062, 20.651], [1.092, 2.06, 20.661], [9.065, 9.07, 20.454], [3.853, 7.311, 22.41], [7.996, 9.607, 16.567], [9.692, 2.71, 16.536], [1.177, 5.046, 12.86], [6.659, 3.803, 22.474], [3.816, 9.071, 20.455], [1.413, 0.15, 16.387], [4.91, 3.75, 18.641], [3.851, 3.809, 22.421], [5.229, 7.305, 20.945], [7.811, 5.554, 22.043], [7.272, 5.163, 17.492], [1.414, 7.31, 22.463], [9.067, 2.058, 20.462], [5.223, 0.307, 20.944], [5.919, 3.712, 16.716], [5.267, 8.929, 17.004], [4.817, 7.354, 12.02], [10.473, 0.31, 20.946], [4.981, 0.309, 18.82], [6.202, 7.068, 17.169], [3.694, 8.968, 18.318], [6.664, 7.305, 22.47], [3.55, 5.453, 18.294], [6.363, 0.342, 17.268], [7.812, 9.059, 22.04], [3.404, 1.976, 18.369], [10.275, 0.474, 18.699], [2.532, 0.077, 18.281], [2.561, 5.557, 22.04], [6.338, 9.056, 20.655], [2.56, 2.058, 22.049], [9.099, 3.809, 22.417], [4.684, 1.912, 16.757], [1.407, 0.307, 22.473], [2.57, 8.688, 16.362], [2.226, 5.414, 16.724], [2.478, 7.289, 18.518], [10.013, 3.777, 18.829], [9.098, 0.307, 22.419], [10.266, 7.403, 18.814], [7.776, 0.25, 18.732], [8.909, 5.787, 18.421], [6.656, 0.307, 22.469], [0.17, 9.106, 16.954], [3.849, 0.31, 22.417], [1.411, 3.811, 22.475], [10.476, 7.31, 20.942], [8.969, 1.976, 18.328], [1.083, 7.259, 17.045], [10.475, 3.807, 20.949], [5.01, 7.158, 18.81], [9.066, 5.56, 20.458], [9.103, 7.311, 22.411], [3.819, 5.555, 20.458], [2.56, 9.062, 22.039], [3.816, 2.062, 20.463], [5.223, 3.804, 20.949], [10.333, 5.6, 17.114], [6.34, 5.553, 20.658], [0.922, 3.839, 17.127], [4.374, 8.736, 14.273], [7.183, 2.257, 17.366], [8.475, 7.057, 11.962], [8.134, 8.451, 15.604], [7.099, 7.018, 13.71], [5.199, 3.496, 14.744], [6.769, 7.945, 15.02], [2.334, 3.793, 18.67], [3.424, 6.276, 13.64], [4.003, 7.7, 13.288], [5.712, 9.211, 14.885], [3.378, 9.335, 15.214], [9.081, 3.368, 15.171], [4.498, 1.064, 15.41], [7.769, 7.53, 18.347], [0.674, 4.124, 13.897], [8.084, 2.253, 12.899], [3.374, 4.876, 10.391], [9.082, 7.258, 15.806], [0.731, 1.475, 12.155], [8.773, 6.513, 13.417], [5.669, 9.923, 11.758], [6.109, 5.724, 13.553], [0.847, 6.838, 14.747], [0.375, 0.39, 14.678], [4.729, 5.817, 12.601]]}, "run_times": ["melt and quench of 2 cells with the learned potential PET-MAD, 64 runs (168 atoms): 2,757 to 4,748 s each on 4 vCPUs (AMD EPYC, Intel Xeon).", "r²SCAN relaxation, 128 runs (168 atoms): 110 to 756 s each on 16 vCPUs (AMD EPYC, Intel Xeon).", "HSE06 single point, 4 runs (168 atoms): 396 to 638 s each on 16 vCPUs (AMD EPYC, Intel Xeon)."]}